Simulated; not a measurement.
{"formula": "Ca2NH", "space_group": "Fd-3m", "property": "Seebeck coefficient against doping and temperature", "of": {"carriers": "holes"}, "method": {"name": "Boltzmann equation at a constant relaxation time, on r²SCAN's bands with spin–orbit coupling", "program": "The DFT code and BoltzTraP2 26.3.1", "known_error": "In our only tests with gaps over 1 eV in r²SCAN, on three oxides and TiCoSb, whose gaps reach 2.2 eV, it fell short of all 14 measured coefficients, typically by a third."}, "notes": ["BoltzTraP2 interpolated the bands from 33 k-points that symmetry leaves distinct, and misses further points near the edges by about 2 meV.", "Each mass is that of one parabolic band with as many holes and the same conductivity or Seebeck coefficient.", "While one sign of carrier conducts, the coefficient depends on how the relaxation time changes with energy, and not on its length. The second set of values has scattering in proportion to the density of states, which in doped crystals missed measurements by more, nearly always falling short, and sometimes had the wrong sign.", "Doping only moves the Fermi level in the static crystal's bands, which is crude at 10²¹ per cm³. Phonon drag and polarons are left out, and whether the crystal can be so doped or so heated isn't calculated.", "The remaining notes are on the crystal's structure and ground state.", "The gap in r²SCAN is typically 20 to 30% too narrow, by our tests."], "caution": "Some of these results are doubtful; see the notes after them.", "structure": {"origin_choice": 2, "cell": {"a": 10.061}, "sites": [["Ca", "32e", 0.238, 0.238, 0.238], ["N", "16c", 0, 0, 0], ["H", "16d", 0.5, 0.5, 0.5]], "relaxed_in": "r²SCAN", "starting_structure": "a measured one, of the deuterated compound, from the Crystallography Open Database"}, "values": {"net_doping_per_cm3": [1e+18, 1e+19, 1e+20, 1e+21], "seebeck_coefficient_microvolt_per_K": {"300 K": [765, 567, 369, 174], "600 K": [850, 652, 454, 259], "900 K": [903, 705, 507, 311]}, "seebeck_coefficient_with_scattering_by_density_of_states_microvolt_per_K": {"300 K": [717, 519, 322, 133], "600 K": [816, 618, 420, 227], "900 K": [881, 689, 491, 297]}, "conductivity_over_relaxation_time_1e18_per_ohm_m_s": {"300 K": [0.0054, 0.054, 0.54, 4.7], "600 K": [0.003, 0.03, 0.3, 2.8], "900 K": [0.0022, 0.022, 0.22, 2.1]}, "fermi_level_below_the_valence_band_top_eV": {"300 K": [-0.18, -0.12, -0.06, 0.01], "600 K": [-0.42, -0.3, -0.18, -0.06], "900 K": [-0.67, -0.5, -0.32, -0.13]}, "conductivity_mass_in_electron_masses": {"300 K": [5.2, 5.2, 5.3, 6.0], "600 K": [9.4, 9.4, 9.5, 10], "900 K": [13, 13, 13, 13]}, "seebeck_mass_in_electron_masses": {"300 K": [8.2, 8.2, 8.1, 7.7], "600 K": [7.9, 7.9, 7.9, 7.9], "900 K": [8.0, 8.0, 8.0, 8.0]}, "highest_power_factor_over_relaxation_time_1e10_W_per_m_K2_s": {"300 K": 14, "600 K": 19, "900 K": 20}, "doping_at_that_power_factor_per_cm3": {"300 K": 9e+20, "600 K": 1e+21, "900 K": 1e+21}, "seebeck_coefficient_at_that_power_factor_microvolt_per_K": {"300 K": 187, "600 K": 259, "900 K": 311}, "gap_of_these_bands_eV": 1.92}, "ground_state": {"method": "r²SCAN", "program": "dft", "energy_above_hull_meV_per_atom": 0, "magnetic_order": "none"}, "notes_on_the_results": {"notes": ["The holes are so heavy that they may hop rather than move in bands, which the calculation assumes.", "The bands have a gap of 1.92 eV, against a gap of 1.92 eV without spin–orbit coupling.", "Within 0.3 eV of their top, the valence bands have maxima at L (4 valleys), at Γ (one valley, shared by 2 bands, 0.04 eV lower), at Γ (one valley, shared by 3 bands, 0.17 eV lower) and at W (6 valleys, 0.23 eV lower). Valleys with a barrier of under 15 meV between them count as one.", "The highest power factor is sought among the dopings of 10¹⁷ to 10²¹ per cm³ that give the coefficient the carriers' own sign, and leave the Fermi level within 0.5 eV of the gap. At 600 and 900 K it is still rising at one of those limits."]}, "run_times": {"this_property": ["r²SCAN+SOC single point with band energies, 2 runs (16 atoms, 4×4×4 k-mesh): 6 s (bands at 16 k-points) and 14 s (bands at 45 k-points) on 16 vCPUs.", "BoltzTraP2, band interpolation and Boltzmann transport (16 atoms, 16 bands, 33 irreducible k-points): 7 s on 4 vCPUs (AMD EPYC).", "BoltzTraP2, band interpolation and search for valleys (16 atoms, 16 bands, 33 irreducible k-points): 2 s on 4 vCPUs (AMD EPYC).", "Together these used 5.9 vCPU-minutes."]}}